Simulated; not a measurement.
{"formula": "CsNiMnCl6", "space_group": "C2", "property": "relaxed structure and formation energy", "method": {"name": "r²SCAN+U+rVV10 (U = 2.4 eV on Ni and 1.7 eV on Mn)", "program": "dft", "known_error": "On oxides and halides with a U in our tests, it missed measured formation enthalpies by 0.03 eV per atom and volumes by 2% on average. Its competing phases and elements may have used any of our builds. Put on one zero, their energies agreed within 0.13 meV per atom in nine of ten, but about one magnetic run in fifty ended in another state."}, "notes": ["A learned potential took the relaxation's first steps, and DFT finished it. No distortion of lower symmetry was looked for, except any that an order of spins or orbitals brings, so the crystal may be unstable against one.", "The hull is built from a list of measured and predicted phases of these elements, in the same method. Most of those were relaxed by a learned potential and then loosely by DFT, which in a few left the potential's cell as it was.", "The energies of the metals with a U, and of O₂, F₂ and Cl₂, each have a shift that is fitted to measured formation enthalpies.", "A label such as Cl1 counts that element's sites, in the structure's order.", "The formation energy is relative to bcc Cs, Ni's fitted energy, Mn's fitted energy and Cl₂'s fitted energy.", "Our list of phases has no other structure of this formula, so none was compared.", "Its gap is called direct or indirect in the zone of the magnetic cell, which is twice as large as the crystal's primitive cell and folds its bands.", "In our tests on five chlorides and bromides, the gap in r²SCAN with a U was up to 1.5 eV too narrow.", "r²SCAN+U+rVV10 can choose the wrong magnetic order, or give one to a crystal that really has none."], "caution": "Some of these results are doubtful; see the notes after them.", "values": {"formation_energy_eV_per_atom": -1.407, "energy_above_hull_meV_per_atom": 65, "band_gap_eV": 0.72, "gap_is_direct": true, "least_direct_gap_eV": 0.72, "density_g_per_cm3": 2.93, "volume_Å3_per_atom": 28.97, "magnetic_order": "antiferromagnetic", "kind_of_order_is_decided_in_this_method": true, "net_moment_μB_per_formula_unit": 0.0, "dimensions_of_bonding": 3, "is_polar": true, "nearest_neighbours_Å": {"Mn–Cl": 2.32, "Ni–Cl": 2.35, "Cs–Cl": 3.41}, "neighbours": {"Cs": "6 Cl (4 at 3.41 and 2 at 3.42 Å)", "Ni": "6 Cl (2 at 2.35, 2 at 2.43 and 2 at 2.44 Å) [NiCl₆ octahedron, angles 80 to 101°]", "Mn": "6 Cl (2 at 2.32, 2 at 2.33 and 2 at 2.57 Å) [MnCl₆ octahedron, uneven bonds, angles 83 to 96°]", "Cl1": "1 Mn at 2.32 Å, 1 Ni at 2.43 Å (Mn–Cl–Ni 97°) and 1 Cs at 3.41 Å", "Cl2": "1 Ni at 2.35 Å, 1 Mn at 2.57 Å (Ni–Cl–Mn 94°) and 1 Cs at 3.41 Å", "Cl3": "1 Mn at 2.33 Å, 1 Ni at 2.44 Å (Mn–Cl–Ni 98°) and 1 Cs at 3.42 Å"}, "shortest_distances_of_other_pairs_Å": {"Ni–Mn": 3.57}, "lowest_mixture_of_other_formulas": [{"formula": "Cs2MnCl6", "space_group": "Fm-3m", "share_of_atoms": 0.5, "formation_energy_eV_per_atom": -1.705, "structure_is_from": "the Materials Project"}, {"formula": "NiCl2", "space_group": "R-3m", "share_of_atoms": 0.333, "formation_energy_eV_per_atom": -1.039, "structure_is_from": "the Materials Project"}, {"formula": "MnCl2", "space_group": "R-3m", "share_of_atoms": 0.167, "formation_energy_eV_per_atom": -1.635, "structure_is_from": "the Materials Project"}], "energy_above_that_mixture_meV_per_atom": 65}, "structure": {"cell": {"a": 6.338, "b": 10.5, "c": 7.839, "beta": 92.03}, "sites": [["Cs", "2a", 0, 0, 0], ["Ni", "2b", 0, 0.664, 0.5], ["Mn", "2b", 0, 0.3238, 0.5], ["Cl", "4c", 0.1333, 0.4865, 0.6722], ["Cl", "4c", 0.1773, 0.8058, 0.6874], ["Cl", "4c", 0.1813, 0.1723, 0.6652]], "relaxed_in": "r²SCAN+U+rVV10 (U = 2.4 eV on Ni and 1.7 eV on Mn)", "before_relaxation": {"source": "a calculated one from the Alexandria database", "space_group": "C2", "cell": {"a": 6.428, "b": 10.704, "c": 7.858, "beta": 91.69}, "sites": [["Cs", "2a", 0, 0, 0], ["Ni", "2b", 0, 0.6666, 0.5], ["Mn", "2b", 0, 0.3279, 0.5], ["Cl", "4c", 0.1234, 0.4893, 0.671], ["Cl", "4c", 0.1774, 0.8034, 0.687], ["Cl", "4c", 0.1838, 0.1814, 0.6632]]}}, "notes_on_the_results": {"notes": ["Through its 6 Cl, Ni shares edges with 3 Mn. Through its 6 Cl, Mn shares edges with 3 Ni. That count leaves out Cs.", "Occupations of the d shells' natural orbitals, out of 1 for each spin, with U = 1.7 eV on Mn and 2.4 eV on Ni: Ni, majority 1.00 × 5 and minority 1.00 × 3, 0.18, 0.16; Mn, majority 1.00 × 3, 0.99, 0.61 and minority 0.24, 0.15, 0.06, 0.05 × 2.", "The electrons with a U may settle in several states, and this is the lowest that a search found in this cell."]}, "run_times": {"relaxation_and_ground_state": ["The learned potential PET-OMat, first guess at the structure, which DFT may not use (9 atoms): 6 s on 4 vCPUs (AMD EPYC).", "r²SCAN+U+rVV10 single point, 6 runs (spin-polarised): from 17 s (9 atoms, 45 k-points) to 36 s (9 atoms, 72 k-points, light settings) on 4 vCPUs, summing to 2.9 min.", "r²SCAN+U+rVV10 single point, 18 runs (spin-polarised): from 5 s (9 atoms, 96 k-points, light settings) to 31 s (18 atoms, 54 k-points, light settings) on 16 vCPUs, summing to 4.9 min.", "r²SCAN+U+rVV10 search for the lowest filling of the orbitals, 2 runs (spin-polarised, light settings): 63 s (9 atoms, 12 k-points) and 66 s (18 atoms, 6 k-points) on 4 vCPUs (Intel Xeon).", "r²SCAN+U+rVV10 relaxation (9 atoms, 72 k-points, spin-polarised, 7 steps): 14 s on 16 vCPUs (AMD EPYC).", "r²SCAN+U+rVV10 single point with band energies, 2 runs (18 atoms, 72 k-points, spin-polarised): 48 s (bands at 31 k-points) and 91 s (bands at 95 k-points) on 16 vCPUs (Intel Xeon).", "Together these used 2.3 vCPU-hours."]}}